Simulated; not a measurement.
{"material": "AlN with Li on 2.08% of the cation sites and Si on 4.17% of the cation sites, stress-free", "wanted": "its permittivity, stiffness and piezoelectric constants", "series": ["AlN with 1 Li on cation sites and 2 X on cation sites, in a cell of 48 formula units, stress-free: the element X changes", "AlN with n Li on cation sites and 2n Si on cation sites, in a cell of 48 formula units, stress-free: the number n changes"], "method": "Plane-wave PAW DFT in our DFT code, at 0 K, in a neutral periodic cell of 48 formula units, Al45Si2LiN48, with a smooth cutoff centred at 570 eV (510 in HSE06). Structures were searched with the learned potential PET-MAD, and relaxed on the forces of r²SCAN+rVV10. The cations are in one fixed quasi-random arrangement. The cell's a and c are relaxed, and it keeps its hexagonal shape. Values in r²SCAN, PBEsol, LDA and HSE06 are each relaxed again in that functional, on its own lattice. Gaps are between the last filled and the first empty level on four k-points that include Γ, after a search for lower electronic states. Optical permittivities and Born charges are by perturbation theory, on k-points that our DFT code refines. The ions' harmonic response, the stiffness and the Berry phases are by finite differences on the k-point (¼, ¼, ¼), and in HSE06 on those four points.", "definitions": "Permittivities are relative and at fixed strain, stiffnesses are at fixed field, and piezoelectric constants are the proper ones. All are those of one domain, with no part from moving walls, hopping defects or a change of phase. Axis 3 is c, from a cation to the anion that it bonds along c, and the tensors are averaged about it. d33f = e33/C33 and e31f = e31 − e33·C13/C33 are a clamped film's, kt² = e33²/(e33² + ε₀·ε33·C33), and the sound speed is the longitudinal one at open circuit. The effective polar frequency is that at which one vibration with all the Born charges' strength would give the ions' part of the permittivity. The shifts are means along axis 3, for a field or a strain along it, and linearity is tested only there. Coordinations are Hoppe's effective ones.", "known_errors": ["Mean errors of r²SCAN+rVV10 against measurements at room temperature, with marks that were set beforehand: undoped wurtzites' stiffness, 5% on 15 values (mark 10%); undoped wurtzites' piezoelectric constants, 17% on 6 values (mark 20%); undoped wurtzites' static permittivity, 8% on 5 values (mark 15%); AlScN's stiffness, 5% on 14 values (mark 10%) and 8% on 6 changes with doping (mark 50%); AlScN's piezoelectric constants e, 10% on 11 values (mark 20%) and 22% on 2 changes with doping (mark 50%); AlScN's piezoelectric constants d, 13% on 7 values (mark 30%); d33 in wurtzite alloys other than AlScN, 57% on 4 values (mark 30%), which misses; their gain in d33, 37% on 6 changes with doping (mark 50%); AlN alloys' coupling, 36% on 7 values (mark 30%) and 65% on 2 changes with doping (mark 50%), which misses; AlN alloys' sound speed, 6% on 5 values (mark 7%) and 20% on 3 changes with doping (mark 50%); AlN alloys' static permittivity, 19% on 8 values (mark 20%); wurtzites' optical permittivity, 12% on 11 values (mark 10%) and 37% on 5 changes with doping (mark 50%), which misses.", "For AlN and its alloys alone, the sizes were off by these amounts: static permittivity −35 to +15% (9 values); constants e −13 to +24% (14 values); constants d −22 to +28% (9 values); coupling −4 to +94% (7 values); stiffness −16 to +14% (19 values); optical permittivity −6 to −3% (3 values).", "Most alloys' measured values are films' or resonators', and laboratories differ by up to about half, so that error may not all be the method's. Strained films, GaN's piezoelectric constants and hosts other than AlN, GaN and ZnO weren't checked against measurements.", "Against denser k-meshes, in three alloys, the semilocal permittivities, stiffnesses and e33 moved by 0.2% at most, and the shears' e by under 2%.", "In 8 polar cells VASP, along our DFT code's patterns of shifts, differed on average by 12.6% in the ions' part of ε33, 1.2% in e33 and 0.3% in C33.", "In 12 nitride alloys, the standard deviation between two or three quasi-random arrangements was 0 to 8% in e33, 1 to 12% in d33f and 0 to 5% in ε33."], "phases": {"wurtzite": {"static_permittivity_33": {"r²SCAN+rVV10": 9.3, "r²SCAN": 9.32, "PBEsol": 9.97, "LDA": 9.71, "HSE06": 9.3}, "static_permittivity_11": {"r²SCAN+rVV10": 7.85, "r²SCAN": 7.87, "PBEsol": 8.36, "LDA": 8.16, "HSE06": 7.82}, "optical_permittivity_33": {"r²SCAN+rVV10": 4.4, "r²SCAN": 4.38, "PBEsol": 4.79, "LDA": 4.69, "HSE06": 4.32}, "optical_permittivity_11": {"r²SCAN+rVV10": 4.2, "r²SCAN": 4.19, "PBEsol": 4.56, "LDA": 4.46, "HSE06": 4.14}, "e33_C_per_m2": {"r²SCAN+rVV10": 1.52, "r²SCAN": 1.47, "PBEsol": 1.61, "LDA": 1.67, "HSE06": 1.54}, "e31_C_per_m2": {"r²SCAN+rVV10": -0.59, "r²SCAN": -0.57, "PBEsol": -0.64, "LDA": -0.66, "HSE06": -0.6}, "e15_C_per_m2": {"r²SCAN+rVV10": -0.32, "r²SCAN": -0.3, "PBEsol": -0.34, "LDA": -0.36, "HSE06": -0.32}, "d33_pm_per_V": {"r²SCAN+rVV10": 5.3, "r²SCAN": 5.1, "PBEsol": 6.2, "LDA": 6.2, "HSE06": 5.4}, "d31_pm_per_V": {"r²SCAN+rVV10": -2.1, "r²SCAN": -2.1, "PBEsol": -2.6, "LDA": -2.5, "HSE06": -2.2}, "d15_pm_per_V": {"r²SCAN+rVV10": -2.6, "r²SCAN": -2.5, "PBEsol": -3.1, "LDA": -3.2, "HSE06": -2.7}, "d33f_pm_per_V": {"r²SCAN+rVV10": 4.06, "r²SCAN": 3.93, "PBEsol": 4.67, "LDA": 4.62, "HSE06": 4.16}, "e31f_C_per_m2": {"r²SCAN+rVV10": -1.02, "r²SCAN": -0.98, "PBEsol": -1.13, "LDA": -1.17, "HSE06": -1.05}, "thickness_coupling_kt2_percent": {"r²SCAN+rVV10": 7.0, "r²SCAN": 6.6, "PBEsol": 7.8, "LDA": 8.2, "HSE06": 7.2}, "C33_GPa": {"r²SCAN+rVV10": 375, "r²SCAN": 375, "PBEsol": 345, "LDA": 361, "HSE06": 371}, "C11_GPa": {"r²SCAN+rVV10": 401, "r²SCAN": 400, "PBEsol": 371, "LDA": 389, "HSE06": 400}, "C12_GPa": {"r²SCAN+rVV10": 137, "r²SCAN": 135, "PBEsol": 133, "LDA": 141, "HSE06": 138}, "C13_GPa": {"r²SCAN+rVV10": 106, "r²SCAN": 103, "PBEsol": 105, "LDA": 111, "HSE06": 108}, "C44_GPa": {"r²SCAN+rVV10": 121, "r²SCAN": 122, "PBEsol": 110, "LDA": 114, "HSE06": 121}, "sound_speed_along_c_km_per_s": {"r²SCAN+rVV10": 11.11, "r²SCAN": 11.1, "PBEsol": 10.74, "LDA": 10.89, "HSE06": 11.07}, "gap_eV": {"r²SCAN+rVV10": 4.0, "r²SCAN": 4.0, "PBEsol": 3.3, "LDA": 3.59, "HSE06": 4.79}, "lattice_constants_A": {"r²SCAN+rVV10": [3.1, 4.964], "r²SCAN": [3.103, 4.971], "PBEsol": [3.109, 4.974], "LDA": [3.084, 4.936], "HSE06": [3.101, 4.96]}, "what_explains_them_in_r²SCAN+rVV10": {"c_over_a": 1.602, "mean_u": 0.3818, "least_and_most_buckling_of_a_column_A": [0.5, 0.65], "volume_per_cation_site_A3": 20.65, "density_g_per_cm3": 3.265, "by_element": {"Al": {"coordination": 4.0, "bond_A": 1.886, "bader_charge_e": 2.5, "born_charge_11_33_e": [2.54, 2.69], "shift_against_N_pm_per_MV_per_cm": 0.21, "shift_against_N_pm_per_percent_of_strain": 0.95}, "Si": {"coordination": 4.0, "bond_A": 1.773, "bader_charge_e": 3.15, "born_charge_11_33_e": [3.06, 3.19], "shift_against_N_pm_per_MV_per_cm": 0.16, "shift_against_N_pm_per_percent_of_strain": 0.7}, "Li": {"coordination": 4.0, "bond_A": 2.019, "bader_charge_e": 0.87, "born_charge_11_33_e": [0.88, 0.95], "shift_against_N_pm_per_MV_per_cm": 0.2, "shift_against_N_pm_per_percent_of_strain": 0.47}, "N": {"coordination": 3.9, "bond_A": 1.881, "bader_charge_e": -2.49, "born_charge_11_33_e": [-2.52, -2.68]}}, "effective_polar_frequency_11_33_per_cm": [675, 617], "ions'_part_of_the_permittivity_33": {"linear": 4.9, "between fields of ±1 MV/cm": 4.9}, "with_the_ions_clamped": {"e33_C_per_m2": -0.43, "C33_GPa": 475}, "ions'_part_of_e33_C_per_m2": {"linear": 1.95, "between strains of ±0.5%": 1.95}}, "second_code": {"method": "VASP 6.6.1, in r²SCAN+rVV10 at 600 eV on a shifted 2×2×2 k-mesh, from its own forces, stresses and Berry phases at our DFT code's structure, with the ions free only along our DFT code's patterns of shifts", "ions'_part_of_the_permittivity_33": {"our DFT code": 4.9, "VASP": 4.79}, "e33_C_per_m2": {"our DFT code": 1.52, "VASP": 1.55}, "C33_GPa": {"our DFT code": 375, "VASP": 377}}}}, "changes": {"from": "AlN, stress-free", "the wurtzite phase's static permittivity along c": {"r²SCAN+rVV10": 0.15, "r²SCAN": 0.15, "PBEsol": 0.18, "LDA": 0.18, "HSE06": 0.15, "methods_agree_on_the_sign": "yes"}, "the wurtzite phase's e33, in C/m²": {"r²SCAN+rVV10": 0.01, "r²SCAN": 0.01, "PBEsol": 0.02, "LDA": 0.03, "HSE06": 0.01, "methods_agree_on_the_sign": "too close to tell"}, "the wurtzite phase's d33 with its plane clamped, in pm/V": {"r²SCAN+rVV10": 0.14, "r²SCAN": 0.12, "PBEsol": 0.19, "LDA": 0.19, "HSE06": 0.14, "methods_agree_on_the_sign": "yes"}, "the wurtzite phase's thickness coupling kt², in %": {"r²SCAN+rVV10": 0.2, "r²SCAN": 0.2, "PBEsol": 0.2, "LDA": 0.3, "HSE06": 0.1, "methods_agree_on_the_sign": "too close to tell"}, "the wurtzite phase's C33, in GPa": {"r²SCAN+rVV10": -9, "r²SCAN": -9, "PBEsol": -9, "LDA": -10, "HSE06": -10, "methods_agree_on_the_sign": "yes"}}, "r²SCAN+rVV10_structure_of_the_wurtzite_phase": {"cell_A": [[9.299, 0.0, 0.0], [0.0, 10.738, 0.0], [0.0, 0.0, 9.929]], "fractional_positions": {"Al": "0.9995 0.9991 0.0017; 0.1664 0.2497 0.0012; 0.0003 0.1664 0.2503; 0.1669 0.4177 0.2497; 0.9992 0.0007 0.5002; 0.1648 0.2495 0.5008; 0.9996 0.1659 0.7513; 0.1659 0.4160 0.7511; 0.9997 0.5008 0.0011; 0.1668 0.7491 0.0024; 0.9966 0.6683 0.2487; 0.1681 0.9157 0.2477; 0.9997 0.5012 0.4983; 0.1683 0.7483 0.4997; 0.9997 0.6671 0.7509; 0.1655 0.9151 0.7498; 0.3339 0.9991 0.0012; 0.5000 0.2492 0.0005; 0.3326 0.1656 0.2487; 0.5020 0.4176 0.2479; 0.5015 0.2507 0.4990; 0.3319 0.1687 0.7505; 0.3324 0.5010 0.9998; 0.5014 0.7498 0.0046; 0.3369 0.6676 0.2486; 0.4987 0.9151 0.2471; 0.3352 0.4992 0.4979; 0.5004 0.7481 0.4987; 0.3351 0.6677 0.7519; 0.5015 0.9163 0.7501; 0.6667 0.9997 0.0012; 0.8338 0.2511 0.0020; 0.6668 0.1674 0.2491; 0.8303 0.4182 0.2485; 0.6671 0.0010 0.4995; 0.8335 0.2511 0.4992; 0.6688 0.1676 0.7518; 0.8336 0.4156 0.7503; 0.6687 0.5021 0.0022; 0.8324 0.7495 0.0037; 0.8331 0.9134 0.2486; 0.6646 0.5018 0.4954; 0.8310 0.7485 0.4983; 0.6652 0.6676 0.7461; 0.8330 0.9161 0.7505", "Si": "0.3339 0.9998 0.5009; 0.5004 0.4167 0.7514", "Li": "0.6666 0.6664 0.2498", "N": "0.0021 0.0009 0.1929; 0.1675 0.2503 0.1926; 0.0003 0.1666 0.4416; 0.1683 0.4154 0.4422; 0.0008 0.9997 0.6905; 0.1666 0.2499 0.6908; 0.0002 0.1664 0.9416; 0.1670 0.4159 0.9406; 0.0005 0.4993 0.1917; 0.1672 0.7493 0.1931; 0.0016 0.6682 0.4413; 0.1771 0.9217 0.4448; 0.0004 0.5000 0.6898; 0.1682 0.7489 0.6902; 0.0011 0.6662 0.9401; 0.1677 0.9167 0.9396; 0.3321 0.0019 0.1906; 0.4972 0.2485 0.1907; 0.3337 0.1574 0.4458; 0.4983 0.4141 0.4395; 0.3338 0.0021 0.6806; 0.4995 0.2591 0.6936; 0.3333 0.1660 0.9392; 0.4988 0.4158 0.9293; 0.3336 0.4989 0.1893; 0.4900 0.7563 0.1887; 0.3331 0.6651 0.4419; 0.4898 0.9226 0.4446; 0.3431 0.4947 0.6936; 0.4972 0.7520 0.6909; 0.3332 0.6659 0.9402; 0.4996 0.9183 0.9387; 0.6658 0.0010 0.1925; 0.8350 0.2486 0.1922; 0.6659 0.1673 0.4416; 0.8330 0.4171 0.4419; 0.6655 0.0021 0.6900; 0.8338 0.2496 0.6904; 0.6667 0.1677 0.9414; 0.8345 0.4166 0.9390; 0.6653 0.4874 0.1849; 0.8430 0.7551 0.1873; 0.6653 0.6668 0.4574; 0.8334 0.9175 0.4416; 0.6564 0.4925 0.6940; 0.8345 0.7502 0.6916; 0.6661 0.6666 0.9371; 0.8328 0.9180 0.9400"}}, "run_times": ["one phase's search with PET-MAD, and its r²SCAN+rVV10 relaxations in our DFT code, 2 runs (96 atoms): 105 to 190 s each on 8 vCPUs (AMD EPYC, Intel Xeon).", "r²SCAN+rVV10 relaxations and responses to fields and strains, for 1 phase, in our DFT code (96 atoms): 1,464 s on 16 vCPUs (Intel Xeon).", "the phases relaxed again in r²SCAN, in our DFT code, with steps from PET-MAD (96 atoms): 97 s on 8 vCPUs (Intel Xeon).", "r²SCAN relaxations and responses to fields and strains, for 1 phase, in our DFT code (96 atoms): 499 s on 16 vCPUs (Intel Xeon).", "the phases relaxed again in PBEsol, in our DFT code, with steps from PET-MAD (96 atoms): 73 s on 8 vCPUs (Intel Xeon).", "PBEsol relaxations and responses to fields and strains, for 1 phase, in our DFT code (96 atoms): 509 s on 16 vCPUs (AMD EPYC 9755).", "the phases relaxed again in LDA, in our DFT code, with steps from PET-MAD (96 atoms): 50 s on 8 vCPUs (Intel Xeon).", "LDA relaxations and responses to fields and strains, for 1 phase, in our DFT code (96 atoms): 490 s on 16 vCPUs (Intel Xeon).", "HSE06 relaxations and responses to fields and strains, for 1 phase, in our DFT code (96 atoms): 2,515 s on 16 vCPUs (AMD EPYC)."]}